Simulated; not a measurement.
{"formula": "V4W5Mo", "space_group": "P4/mmm", "property": "electric field gradients and quadrupole couplings", "method": {"name": "r²SCAN", "program": "dft", "known_error": "In our tests on 74 crystals, 83 quadrupole couplings of various elements lay typically 10% from the measured ones, and within 25% four times in five, though small ones can be far off."}, "notes": ["The gradients are for atoms at rest. Vzz is the tensor's principal value of largest size. A coupling is the size of eQVzz/h, for the isotope's tabulated quadrupole moment Q (Stone, IAEA, INDC(NDS)-0833, 2021). A site's number counts its element's sites in the structure's order.", "Spin–orbit coupling is left out, which can move the gradients at and beside W. In our tests it moved some heavy elements' by next to nothing, and Bi's in Bi₂Se₃ by over half.", "We haven't compared a gradient at W1, W2 and W3 with measurement, so the known error doesn't cover it."], "caution": "Some of these results are doubtful; see the notes after them.", "values": {"sites": {"V1": {"Vzz_1e21_V_per_m2": -0.17, "asymmetry": 0.0, "Vzz_axis": "along c", "isotope": "51V", "quadrupole_coupling_size_MHz": 0.216, "highest_NQR_line_MHz": 0.046}, "V2": {"Vzz_1e21_V_per_m2": 0.15, "asymmetry": 0.0, "Vzz_axis": "along c", "isotope": "51V", "quadrupole_coupling_size_MHz": 0.191, "highest_NQR_line_MHz": 0.041}, "W1": {"Vzz_1e21_V_per_m2": -2.07, "asymmetry": 0.0}, "W2": {"Vzz_1e21_V_per_m2": -1.24, "asymmetry": 0.0}, "W3": {"Vzz_1e21_V_per_m2": 1.35, "asymmetry": 0.0}, "Mo": {"Vzz_1e21_V_per_m2": 0.28, "asymmetry": 0.0, "isotope": "95Mo", "quadrupole_coupling_size_MHz": 0.148, "highest_NQR_line_MHz": 0.044}}}, "structure": {"cell": {"a": 3.089, "c": 15.398}, "sites": [["V", "2g", 0, 0, 0.099], ["V", "2g", 0, 0, 0.297], ["W", "1c", 0.5, 0.5, 0], ["W", "2h", 0.5, 0.5, 0.1983], ["W", "2h", 0.5, 0.5, 0.3966], ["Mo", "1b", 0, 0, 0.5]], "relaxed_in": "r²SCAN", "starting_structure": "a calculated one from the Alexandria database"}, "ground_state": {"method": "r²SCAN", "program": "dft", "energy_above_hull_meV_per_atom": 19, "magnetic_order": "none"}, "notes_on_the_results": {"notes": ["At V1, a coarser mesh of k-points changes the gradient by 18%.", "At V2, a coarser mesh of k-points changes the gradient by 5%.", "By Löwdin's projections, V1's d orbitals hold 3.97 electrons, and dxy + dx²−y² − (dxz + dyz)/2 − dz² is 0.00, with z along the axis of Vzz; V2's d orbitals hold 3.97 electrons, and dxy + dx²−y² − (dxz + dyz)/2 − dz² is −0.01, with z along the axis of Vzz. These counts move charge from anions to cations, so they compare only between sites with like neighbours, and to about 0.03 electron. A positive imbalance makes Vzz more positive, but uneven p orbitals, which aren't counted, often outweigh it.", "At W1, W2, W3 and Mo, a coarser mesh of k-points may change the gradient by up to a quarter, or by 0.04 × 10²¹ V/m² where it is small."]}, "run_times": {"this_property": ["r²SCAN single point with electric field gradients, 2 runs (10 atoms): 11 s (1,350 k-points) and 17 s (2,704 k-points) on 16 vCPUs (AMD EPYC).", "r²SCAN single point (10 atoms, 576 k-points): 20 s on 4 vCPUs (AMD EPYC).", "Together these used 8.8 vCPU-minutes."]}}